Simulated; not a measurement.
{"formula": "Ti2CS", "space_group": "P6_3/mmc", "property": "relaxed structure and ground state", "method": {"name": "BLYP", "program": "dft", "in_general": "The crystal is relaxed with density functional theory in a plane-wave PAW code, using BLYP, a GGA functional, with spin. DFT starts from a learned potential's guess (PET-MAD or PET-OMat) where that lies near the starting structure, and from the starting structure too where the guess goes far. A few collinear magnetic orders are tried wherever a moment survives, and the relaxation keeps the starting symmetry unless such an order lowers it. All this is at 0 K, for perfectly ordered crystals, without zero-point energy, spin–orbit coupling, a Hubbard U or long-range dispersion forces."}, "values": {"volume_Å3_per_atom": 13.07, "density_g_per_cm3": 4.44, "formation_energy_eV_per_atom": -1.209, "band_gap_eV": 0.0, "magnetic_order": "none"}, "structure": {"cell": {"a": 3.256, "c": 11.391}, "sites": [["Ti", "4f", "1/3", "2/3", 0.5982], ["C", "2a", 0, 0, 0], ["S", "2c", "1/3", "2/3", 0.25]], "relaxed_in": "BLYP", "starting_structure": "a measured one from the Crystallography Open Database", "before_relaxation": {"space_group": "P6_3/mmc", "cell": {"a": 3.21, "c": 11.2}, "sites": [["Ti", "4f", "1/3", "2/3", 0.599], ["C", "2a", 0, 0, 0], ["S", "2c", "1/3", "2/3", 0.25]]}}, "measured": ["Measured at an unlisted temperature: a = 3.210 Å and c = 11.200 Å (Wyckoff, Crystal Structures, volume 1, 1963; COD 9008971). The relaxed volume is 4.6% larger. In the measured cell, the relaxed fractional coordinates put every atom within 0.01 Å of its measured place."], "notes_on_the_results": {"notes": ["Relaxed Ti₂CS: space group P6_3/mmc, 8 atoms in the primitive cell, 13.07 Å³ per atom, 4.44 g/cm³", "Neighbours: Ti has 3 C at 2.19 Å, 3 S at 2.55 Å and 10 Ti (3 at 2.92, 6 at 3.26 and 1 at 3.46 Å) [TiC₃S₃ octahedron, angles 79 to 96°]. C has 6 Ti at 2.19 Å. S has 6 Ti at 2.55 Å.", "Formation energy: −1.209 eV per atom, from hcp Ti (space group P6_3/mmc), graphite (space group P6_3/mmc) and orthorhombic S₈ (space group Fddd).", "Magnetism: no moments. No lower state came from starting with parallel spins.", "Band gap (BLYP): none, so it is a metal. Its electrons could fill whole bands, but these overlap the next by at least 0.77 eV. The density of states at the Fermi level, averaged over about 0.1 eV, is 0.28 per eV per atom."]}, "run_times": {"this_calculation": ["BLYP single point, 5 runs (8 atoms): from 3 s (363 k-points, light settings) to 9 s (363 k-points, spin-polarised, light settings) on 4 vCPUs (Intel Xeon), summing to 28 s.", "BLYP relaxation (8 atoms, 576 k-points, 5 steps): 24 s on 4 vCPUs (Intel Xeon).", "BLYP single point with band energies (8 atoms, 576 k-points, bands at 184 k-points): 7 s on 4 vCPUs (AMD EPYC).", "Together these used 3.9 vCPU-minutes."]}}